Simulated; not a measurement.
{"formula": "Ca3Pd4Al4", "space_group": "I-43m", "property": "relaxed structure and formation energy", "method": {"name": "r²SCAN", "program": "dft", "known_error": "On alloys and other crystals with few anions or none in our tests, it missed measured formation enthalpies by 0.05 eV per atom and volumes by 1.5% on average. Its competing phases and elements may have used any of our builds. Put on one zero, their energies agreed within 0.13 meV per atom in nine of ten, but about one magnetic run in fifty ended in another state."}, "notes": ["A learned potential took the relaxation's first steps, and DFT finished it. No distortion of lower symmetry was looked for, except any that an order of spins or orbitals brings, so the crystal may be unstable against one.", "The hull is built from a list of measured and predicted phases of these elements, in the same method. Most of those were relaxed by a learned potential and then loosely by DFT, which in a few left the potential's cell as it was.", "In our tests the cohesive energies of 22 transition metals missed by 0.4 eV per atom on average, and a compound carries its elements' errors in proportion.", "The states at the Fermi level are averaged over about 0.1 eV.", "The formation energy is relative to fcc Ca, fcc Pd (ferromagnetic in r²SCAN, unlike the real metal; the moments lower that metal by about 10 meV per Pd atom) and fcc Al."], "structure": {"cell": {"a": 7.717}, "sites": [["Ca", "6b", 0, 0.5, 0.5], ["Pd", "8c", 0.1899, 0.1899, 0.1899], ["Al", "8c", 0.3721, 0.3721, 0.3721]], "relaxed_in": "r²SCAN", "before_relaxation": {"source": "a calculated one from the Alexandria database", "space_group": "I-43m", "cell": {"a": 7.766}, "sites": [["Ca", "6b", 0, 0.5, 0.5], ["Pd", "8c", 0.1885, 0.1885, 0.1885], ["Al", "8c", 0.3704, 0.3704, 0.3704]]}}, "values": {"formation_energy_eV_per_atom": -0.726, "energy_above_hull_meV_per_atom": 73, "cohesive_energy_eV_per_atom": 4.09, "band_gap_eV": 0.0, "states_at_fermi_level_per_eV_per_atom": 0.49, "unenhanced_sommerfeld_coefficient_mJ_per_K2_per_mol_of_atoms": 1.16, "density_g_per_cm3": 4.72, "volume_Å3_per_atom": 20.89, "magnetic_order": "none", "dimensions_of_bonding": 3, "is_polar": false, "nearest_neighbours_Å": {"Pd–Al": 2.43, "Ca–Pd": 3.17}, "neighbours": {"Ca": "8 Pd (4 at 3.17 and 4 at 3.69 Å), 4 Al at 3.19 Å and 4 Ca at 3.86 Å", "Pd": "4 Al (1 at 2.43 and 3 at 2.54 Å) and 6 Ca (3 at 3.17 and 3 at 3.69 Å)", "Al": "4 Pd (1 at 2.43 and 3 at 2.54 Å), 3 Al at 2.79 Å and 3 Ca at 3.19 Å"}, "lowest_mixture_of_other_formulas": [{"formula": "CaPd2Al3", "space_group": "P6/mmm", "share_of_atoms": 0.545, "formation_energy_eV_per_atom": -0.808}, {"formula": "Ca2Pd2Al", "space_group": "C2/c", "share_of_atoms": 0.455, "formation_energy_eV_per_atom": -0.787, "structure_is_from": "the Materials Project"}], "energy_above_that_mixture_meV_per_atom": 73}, "notes_on_the_results": {"notes": ["Another structure of this formula, one from Alexandria in space group Immm, lies 27 meV per atom below the crystal. That structure has a formation energy of −0.753 eV per atom and 19.4 Å³ per atom, and is listed with 11 atoms in its primitive cell. On its own mesh of k-points, that structure's gap is zero in r²SCAN.", "No lower state came from starting with parallel spins."]}, "run_times": {"relaxation_and_ground_state": ["The learned potential PET-MAD, first guess at the structure, which DFT may not use (11 atoms): 11 s on 4 vCPUs (AMD EPYC).", "r²SCAN single point, 5 runs (11 atoms): from 7 s (6×6×6 k-mesh, light settings) to 15 s (8×8×8 k-mesh) on 4 vCPUs (AMD EPYC), summing to 47 s.", "r²SCAN relaxation (11 atoms, 6×6×6 k-mesh, 4 steps): 10 s on 4 vCPUs (AMD EPYC).", "r²SCAN single point with band energies (11 atoms, 6×6×6 k-mesh, bands at 50 k-points): 12 s on 4 vCPUs (AMD EPYC).", "Together these used 5.3 vCPU-minutes."]}}